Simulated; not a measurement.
{"formula": "Sr2SnN2", "space_group": "Cmce", "property": "optical response and colour of a metal", "method": {"name": "r²SCAN", "program": "dft", "known_error": "In our tests on 21 metals, its reflectance near 633 nm missed the measured one by 4 percentage points in the median, but by 19 to 28 in copper, TiN and AuAl₂, and in an earlier test by 38 in VN."}, "notes": ["The spectrum is that of independent particles, without local fields or spin–orbit coupling. The free electrons' damping isn't calculated, but taken as 0.1 eV. The transitions between bands are smeared by 0.1 eV, and their lifetimes, which would smooth peaks and dips, are left out.", "A reflectance is a flat surface's at normal incidence, and the colour is that of its mirror reflection in daylight. They and ε are means over polarisations. The film is free-standing and has that mean ε, and the sunlight is AM1.5G. The sphere is far smaller than the wavelength, and a value for a range is a mean over photon energy. The dip is the lowest clear local minimum from 390 to 750 nm, and its place is only rough."], "caution": "Some of these results are doubtful; see the notes after them.", "values": {"unscreened_plasma_energy_of_free_electrons_eV": null, "polarisation_of_plasmon_and_onset": "none, as they are those of the mean ε", "lowest_plasmon_eV": null, "interband_onset_eV": null, "reflectance_percent": {"450 nm": 29, "550 nm": 24, "633 nm": 21, "650 nm": 20}, "permittivity_at_633_nm": {"ε1": 7.3, "ε2": 1.8}, "dip_in_reflectance": {"wavelength_nm": 750, "reflectance_percent": 19}, "interband_ε2": {"0.5 eV": 7.6, "0.75 eV": 1.8, "1 eV": 0.75, "1.25 eV": 1.3, "1.5 eV": 1.6, "2 eV": 1.8, "3 eV": 6.7, "5 eV": 6.2}, "colour_CIELAB": {"L*": 56, "a*": -1, "b*": -8, "C*": 8}, "sunlight_absorbed_by_an_opaque_piece_percent": 70, "daylight_through_a_10_nm_film_percent": 70, "width_of_hyperbolic_range_eV": 1.03, "absorption_of_a_small_sphere_in_water_um2_per_um3": {"400 to 700 nm": 5.8, "700 to 1350 nm": 9.6}, "mean_interband_ε2_from_800_to_2500_nm": 1.9}, "structure": {"cell": {"a": 5.435, "b": 11.75, "c": 12.643}, "sites": [["Sr", "8f", 0, 0.0422, 0.1403], ["Sr", "8f", 0, 0.1414, 0.55], ["Sn", "8f", 0, 0.2433, 0.3153], ["N", "8f", 0, 0.0708, 0.3586], ["N", "8f", 0, 0.1553, 0.949]], "relaxed_in": "r²SCAN", "starting_structure": "a guess, made by putting other elements into another crystal's structure, and relaxing or resizing it with learned potentials"}, "ground_state": {"method": "r²SCAN", "program": "dft", "energy_above_hull_meV_per_atom": 5, "magnetic_order": "none"}, "notes_on_the_results": {"notes": ["In this method it is a semimetal, whose few free carriers depend on how the Fermi level is smeared. Their plasma energy comes out about 0.9 eV (1.5 along a, 0.2 along b and 0.6 along c), which is too rough to count as a value, and the plasmon gets none either.", "Up to 8 eV, the mean ε₂ of the transitions between bands has a local peak of 8.9 at 3.4 eV. It is already over 1 at 0.3 eV, the lowest energy that is looked at, so no onset is given. But it falls under 1 higher up. Counting only energies below 5 eV, it stays there longest from 0.88 eV, and that stretch ends at 1.17 eV.", "At 633 nm, by axis, ε is 3.2 + 0.89i along a, 9.0 + 1.4i along b and 9.5 + 3.0i along c. Depending on the polarisation, it reflects 9% along a, 25% along b and 27% along c, a contrast of 18 points.", "Between 0.5 and 5 eV, a small sphere of it in water absorbs with its most prominent peak at 1.19 eV, where its cross-section for each volume is 29 μm² per μm³ and ε is −3.4 + 1.5i for the polarisation that absorbs most. By 5 eV that cross-section has risen further, to 47. The sphere's plasmon needs ε₁ near −3.5 and a small ε₂.", "From 0.32 eV to 1.35 eV the crystal is hyperbolic: ε₁ is negative for one polarisation and positive for another, and in both larger in size than ε₂. The loss matters least at 0.92 eV, where ε is −11 + 2.2i along a, 8.5 + 0.27i along b and 7.9 + 0.49i along c. Its lower end is set by the negative ε₁, and just beyond it ε is −121 + 125i along a. Its upper end is set by the negative ε₁, and just beyond it ε is −1.3 + 1.3i along a.", "The remaining notes are on the crystal's structure and ground state.", "The crystal lies 5 meV per atom above another structure of this formula, one built by analogy with a form of Sr₂GeN₂, in space group P4_2/mbc.", "The ground state's bands, in r²SCAN, touch or overlap only slightly, and that functional can close a real gap."]}, "run_times": {"this_property": ["r²SCAN single point with independent-particle optics (20 atoms, 180 k-points, 156 empty bands): 37 min on 16 vCPUs (AMD EPYC)."]}}